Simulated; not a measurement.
{"formula": "Ba2SrTe3", "space_group": "Immm", "property": "large polarons", "method": {"name": "r²SCAN+rVV10, by Fröhlich's model and Feynman's solution of it, from the band masses, the Born charges and the vibrations at Γ, with the response to a field in r²SCAN", "program": "dft", "known_error": "In our tests on six simple semiconductors and halides, the electrons' coupling lay within 20% of the value that follows from measurements in five (listed by Devreese, arXiv:cond-mat/0004497) and was half of it in CuCl (whose measured phonon we took from memory), and holes, edges of d or f bands and compounds of Pb, Bi or Po weren't tested."}, "notes": ["Spin–orbit coupling is left out. Where an edge is made of the levels of Te, other than s levels, it can change that carrier's mass severalfold, and the other values change with the mass.", "Masses are in electron masses, at the polar phonons' energy from each band edge, and α is the Fröhlich coupling. The model leaves out short-range forces, which can trap a carrier whatever its α.", "Here k is in the reciprocal vectors of the cell that is given.", "The remaining notes are on the crystal's structure and ground state.", "The gap in r²SCAN+rVV10 is typically 20 to 30% too narrow, by our tests.", "With spin–orbit coupling a gap in r²SCAN+rVV10 is usually too narrow, so it needn't be nearer the real one than the gap without."], "caution": "Some of these results are doubtful; see the notes after them.", "values": {"electron_frohlich_coupling": null, "electron_polaron_binding_meV": null, "electron_polaron_mass_m_e": null, "hole_frohlich_coupling": 1.97, "hole_polaron_binding_meV": 37, "hole_polaron_mass_m_e": 0.89, "mean_longitudinal_polar_phonon_meV": 18}, "structure": {"cell": {"a": 4.873, "b": 6.917, "c": 14.644}, "sites": [["Ba", "4i", 0, 0, 0.3322], ["Sr", "2a", 0, 0, 0], ["Te", "2d", 0.5, 0, 0.5], ["Te", "4j", 0.5, 0, 0.1593]], "relaxed_in": "r²SCAN+rVV10", "starting_structure": "a calculated one from the Alexandria database"}, "ground_state": {"method": "r²SCAN+rVV10", "program": "dft", "energy_above_hull_meV_per_atom": 11, "magnetic_order": "none"}, "notes_on_the_results": {"notes": ["ε∞ is 5.39 and ε₀ is 11.0, and 1/ε∞ − 1/ε₀, as a mean over directions, is 0.0951. The longitudinal polar modes that screen most lie at about 19 meV.", "Electrons, at the zone-boundary point k = (0, 0, 1): the conductivity mass is 0.37, and α uses ⟨√m⟩² = 0.41. Summed over the polar modes, α is 1.67, and with a mean phonon of 18 meV the length √(ħ/2mω) is 22.7 Å. The polaron is bound by 31.0 meV, and its mass is 0.53. With the band's anisotropy, the coupling is taken to add to the polaron's mass as α = 1.89 would in a round band. By direction and band, the masses run from about 0.27 to 1.3 or more, so one mass stands for them only roughly. None of these numbers for the electrons counts as a value, since in r²SCAN+rVV10 another valley at the zone-boundary point k = (0.5, 0, 0.5), or a flat stretch of the band, lies within 0.05 eV of their edge, and the model leaves that out.", "Holes, at Γ: the conductivity mass is 0.61, and α uses ⟨√m⟩² = 0.57, over 3 bands. Summed over the polar modes, α is 1.97, and with a mean phonon of 18 meV the length √(ħ/2mω) is 19.2 Å. The polaron is bound by 36.7 meV, and its mass is 0.89. The bands' mixing, which is left out, would make the polaron heavier. By direction and band, the masses run from about 0.19 to 1.3 or more, so one mass stands for them only roughly."]}, "run_times": {"this_property": ["r²SCAN+rVV10 finite-difference Γ-point phonons with their ground state (6 atoms, 64 k-points): 15 s on 16 vCPUs (AMD EPYC).", "r²SCAN DFPT permittivity and Born charges with their ground state (6 atoms, 64 k-points, further k-points of its own for the field's response): 17 s on 16 vCPUs (AMD EPYC).", "r²SCAN+rVV10 single point with band energies, 4 runs (6 atoms, 48 k-points): from 9 s (bands at 5 k-points) to 21 s (bands at 56 k-points) on 4 vCPUs (Intel Xeon), summing to 61 s.", "Together these used 13 vCPU-minutes."]}}